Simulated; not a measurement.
{"formula": "AgRu2(P2O7)2", "space_group": "P-1", "property": "surface energy and work function", "of": {"face": "(0 1 -1)", "terminations": ["O, with Ag at 0.82 Å, P at 1.49 Å and O at 1.82 Å beneath it as cut", "O, with P at 1.48 Å and O at 1.82 Å beneath it as cut"]}, "method": {"name": "r²SCAN on a slab", "program": "dft", "known_error": "In our r²SCAN tests on four faces of Fe and Ni, work functions were 0.25 to 1.0 eV too low, and Fe's mean surface energy matched measurement; other magnets' are untested."}, "notes": ["The slab was started in the crystal's magnetic order, and no other was tried at the face.", "The surface stress is rough: in our test on one face of a metal, it went from 0.8 to 1.9 N/m with the mesh and the thickness.", "The moments are sizes, for each element's outermost atoms, however deep those lie. Each is within a sphere whose radius is about 0.4 of its atom's shortest bond, so a change in that bond at the face changes the value by that alone.", "The cut isn't flat, but goes round some atoms.", "The cut breaks 4.0 Ru–O (2.01 Å) and 2.0 Ag–O (2.29 Å) bonds per nm², besides 4.0 Ag–O (2.72 to 2.88 Å) contacts, for the two new faces together.", "The slab's two sides differ, so its energy and stress are their means, and any pair of numbers is in the order of the terminations.", "The slab is bare and stoichiometric. A learned potential (PET-OMat) chose its cut and starting positions, from which r²SCAN relaxed it, with its middle held. A reconstruction may have been missed, and no other thickness was tried.", "The remaining notes are on the crystal's structure and ground state.", "Without a U, r²SCAN can turn an insulating oxide or halide with moments into a metal.", "r²SCAN can give a metal moments that are too large, or that the real one lacks, and can choose the wrong order."], "caution": "The crystal's structure or ground state is in some doubt; see the notes after the results.", "structure": {"cell": {"a": 4.803, "b": 6.994, "c": 8.002, "alpha": 91.06, "beta": 92.6, "gamma": 105.75}, "sites": [["Ag", "1a", 0, 0, 0], ["Ru", "1b", 0, 0, 0.5], ["Ru", "1e", 0.5, 0.5, 0], ["P", "2i", 0.0212, 0.6266, 0.7547], ["P", "2i", 0.3822, 0.7643, 0.3015], ["O", "2i", 0.1347, 0.3264, 0.0915], ["O", "2i", 0.1182, 0.8033, 0.6473], ["O", "2i", 0.184, 0.9024, 0.3047], ["O", "2i", 0.2043, 0.5453, 0.3524], ["O", "2i", 0.278, 0.5478, 0.801], ["O", "2i", 0.3721, 0.1902, 0.5653], ["O", "2i", 0.4705, 0.7527, 0.1211]], "relaxed_in": "r²SCAN", "starting_structure": "a calculated one from the Open Quantum Materials Database", "slab": {"atoms": 63, "thickness_A": 15.7, "surface_cell": {"a": 4.8, "b": 10.53, "gamma": 77.6}}}, "values": {"mean_surface_energy_J_per_m2": 0.83, "work_function_eV": [6.0, 8.15], "mean_tensile_surface_stress_averaged_over_directions_N_per_m": 0.2, "outer_atoms_move_out_from_slab_middle_A": [{"O": 0.05}, {"O": 0.02}], "moment_within_spheres_of_topmost_atoms_μB": [{"Ru": 0.73}, {"Ru": {"least": 0.76, "greatest": 1.12}}], "their_moment_within_spheres_in_the_crystal_μB": [{"Ru": 0.87}, {"Ru": 0.87}]}, "ground_state": {"method": "r²SCAN", "program": "dft", "energy_above_hull_meV_per_atom": 0, "magnetic_order": "ferromagnetic"}, "notes_on_the_results": {"notes": ["The remaining notes are on the crystal's structure and ground state.", "The ground state leaves out spin–orbit coupling, which is strong on Ru, and can change or remove the moments, and with them the order and any gap."]}, "run_times": {"this_property": ["The learned potential PET-OMat, first guess at the structure, which DFT may not use (21 atoms): 13 s on 4 vCPUs (Intel Xeon).", "The learned potential PET-OMat, screening and relaxations of candidate slabs, 4 runs: from 4.0 min (at most 96 atoms, 1 face) to 9.5 min (at most 96 atoms, 13 faces) on 16 vCPUs (Intel Xeon), summing to 24 min.", "r²SCAN relaxation in a fixed cell, 5 runs (spin-polarised, cell with vacuum): from 6.3 min (42 atoms, 40 k-points, 9 steps) to 14 min (84 atoms, 20 k-points, 15 steps) on 16 vCPUs (AMD EPYC), summing to 45 min.", "r²SCAN single point, 10 runs (spin-polarised): from 2.0 min (21 atoms, 840 k-points) to 10 min (63 atoms, 72 k-points, cell with vacuum) on 16 vCPUs (AMD EPYC), summing to 52 min.", "Together these used 32 vCPU-hours.", "These runs were for 5 cuts of its faces together."]}}